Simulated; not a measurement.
{"formula": "Mg2HfIn", "space_group": "P4/mmm", "property": "orbital make-up of the electronic states", "method": {"name": "r²SCAN, with Löwdin's projections of the states", "program": "our DFT code", "known_error": "In our tests on 61 crystals, our DFT code and VASP agreed within 0.05 eV on a centre and 1 point on a share nine times in ten, but another choice of orbitals often changes a share by 10 to 60% of itself, and typically moves a centre by 0.1 eV, or by 0.3 for an early metal's d and 0.7 for a metal's p."}, "notes": ["Our DFT code projects the states on free atoms' orbitals, made orthogonal by Löwdin's method, and our own script averages over energy, so counts and shares are approximate.", "A shell's centre is the mean energy of the middle 80% of its filled states, over all its element's atoms, and its marks are the means around their 10% and 90% points. Its count includes its share of the bonds, so a formally empty shell has one too.", "Energies are from the Fermi level, and states are counted down to −17 eV. A shell may have gaps between its marks, so its centre is a mean and needn't be a level. Weight in a distant band can pull a mark far out, and the centre too.", "Densities of states are of both spins, and are converged to about 5%, except beside narrow peaks and in dips. Those at the Fermi level are averaged over about 0.1 eV, so beside a steep edge they take in its tail.", "The rest of the states lies in shells that aren't named, such as most elements' outer s, or in no orbital, as between the atoms. Most metals' empty p shells aren't projected on, so their neighbours' counts and shares take in part of that weight.", "These states are calculated without spin–orbit coupling, which would split Hf 5d and In 5p."], "structure": {"cell": {"a": 4.325, "c": 4.495}, "sites": [["Mg", "2e", 0, 0.5, 0.5], ["Hf", "1a", 0, 0, 0], ["In", "1c", 0.5, 0.5, 0]], "relaxed_in": "r²SCAN", "starting_structure": "a calculated one from the Alexandria database"}, "values": {"filled_shells": {"Hf 5d": {"electrons_per_atom": 3.6, "centre_eV": -1.55, "lower_mark_eV": -4.3, "upper_mark_eV": -0.3}, "In 5s": {"electrons_per_atom": 1.3, "centre_eV": -6.06, "lower_mark_eV": -7.8, "upper_mark_eV": -3.1}, "In 5p": {"electrons_per_atom": 3.1, "centre_eV": -2.58, "lower_mark_eV": -5.3, "upper_mark_eV": -0.8}}, "states_at_the_fermi_level_per_eV_per_atom": 0.4, "mean_states_per_eV_per_atom_in_ranges_from_the_fermi_level": {"−1.5 to 0 eV": 0.6, "−0.3 to 0 eV": 0.4, "0 to 0.3 eV": 0.4, "0 to 1.5 eV": 0.47}, "shares_at_the_fermi_level_percent": {"Hf 5d": 73, "In 5p": 11, "the rest": 16}, "states_at_the_fermi_level_per_eV_per_atom_of_its_element": {"Hf 5d": 1.17, "In 5s": 0.005, "In 5p": 0.17}}, "ground_state": {"method": "r²SCAN", "program": "our DFT code", "energy_above_hull_meV_per_atom": 2, "magnetic_order": "none"}, "notes_on_the_results": {"notes": ["Within 1.5 eV of the Fermi level the density of states, per eV and atom and averaged over about 0.1 eV, is highest (0.85) at −1.30 eV. It stays above half of that from −2.33 to −0.23 eV, which reaches beyond those 1.5 eV. Within 1.5 eV of the Fermi level it is lowest (0.31) at +0.70 eV."]}, "run_times": {"this_property": ["Our DFT code, r²SCAN single point with density of states (4 atoms, 8×8×8 k-mesh, 15×15×15 k-mesh for the density of states): 20 s on 4 vCPUs (AMD EPYC)."]}}